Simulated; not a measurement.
{"formula": "Mn2RhPt9", "space_group": "P4/mmm", "property": "Bader charges", "method": {"name": "r²SCAN, with Bader's analysis of the density", "program": "our DFT code", "known_error": "In our tests on over 100 crystals, our DFT code's and VASP's mean charges of an element differed by 0.01 e in the median, and by about 0.3 e at most, in perchlorates, where our DFT code's match a calculation with all the electrons."}, "notes": ["Sites are numbered by element in the order of the structure's list, and are given only where an element's atoms differ by 0.05 e or more.", "A Bader charge is not an oxidation state: in a salt it's usually smaller, and in an alloy it also counts how the atoms share the space.", "Our own script averages the atoms' charges, and gives any maximum of the density on a bond between two like atoms of a non-metal or metalloid to those atoms.", "Electrons between the atoms, as in an electride, count as an atom's unless the density has a maximum there.", "The values leave out spin–orbit coupling.", "The remaining notes are on the crystal's structure and ground state.", "The magnetic orders were compared without spin–orbit coupling, which is strong on Rh, and can change which is lowest.", "r²SCAN can give a metal moments that are too large, or that the real one lacks, and can choose the wrong order."], "values": {"mean_charges_e": {"Mn": 1.13, "Rh": 0.31, "Pt": -0.29}, "charges_of_unlike_sites_e": {"Pt1": -0.14, "Pt2": -0.36, "Pt3": -0.35, "Pt4": -0.25}, "mean_basin_volumes_Å3": {"Mn": 9.5, "Rh": 13.5, "Pt": 16.4}}, "structure": {"cell": {"a": 3.912, "c": 11.739}, "sites": [["Mn", "2g", 0, 0, 0.3329], ["Rh", "1a", 0, 0, 0], ["Pt", "1c", 0.5, 0.5, 0], ["Pt", "2e", 0, 0.5, 0.5], ["Pt", "2h", 0.5, 0.5, 0.3347], ["Pt", "4i", 0, 0.5, 0.1681]], "relaxed_in": "r²SCAN", "starting_structure": "a calculated one from the Alexandria database"}, "ground_state": {"method": "r²SCAN", "program": "our DFT code", "energy_above_hull_meV_per_atom": 10, "magnetic_order": "antiferromagnetic"}, "run_times": {"this_property": ["Our DFT code, r²SCAN single point with Bader charges (24 atoms, 400 k-points, spin-polarised): 3.3 min on 16 vCPUs (Intel Xeon)."]}}